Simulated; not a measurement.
{"formula": "NiAu2GaO6", "space_group": "C2/c", "property": "band gap", "method": {"name": "HSE06, without phonons or spin–orbit coupling, but for the values that name the coupling", "program": "dft", "known_error": "In our tests on 44 magnetic insulators of 3d metals, HSE06 missed the measured gap, mostly an edge of absorption, by 0.7 eV on average, and was usually too wide."}, "notes": ["Whether the gap is direct is judged in the zone of the magnetic cell, which is twice as large as the crystal's primitive cell and folds its bands.", "That is with the moments along c, and is only an estimate, since a magnet's band edges may be other states in the two methods.", "The remaining notes are on the crystal's structure and ground state.", "r²SCAN+U can choose the wrong magnetic order, or give one to a crystal that really has none."], "values": {"band_gap_eV": 2.22, "gap_type": "direct", "least_direct_gap_eV": 2.22, "band_gap_with_spin_orbit_eV": 2.17, "sizes_of_the_largest_moments_within_atomic_spheres_μB": {"Ni": 0.91}}, "structure": {"cell": {"a": 11.226, "b": 7.268, "c": 5.643, "beta": 102}, "sites": [["Ni", "4e", 0, 0.112, 0.25], ["Au", "8f", 0.2418, 0.3628, 0.2415], ["Ga", "4e", 0, 0.7031, 0.25], ["O", "8f", 0.0715, 0.2965, 0.0991], ["O", "8f", 0.0857, 0.0778, 0.6281], ["O", "8f", 0.169, 0.3843, 0.7152]], "relaxed_in": "r²SCAN+U (U = 2.4 eV on Ni)", "starting_structure": "a calculated one from the Alexandria database"}, "ground_state": {"method": "r²SCAN+U", "program": "dft", "energy_above_hull_meV_per_atom": 113, "band_gap_eV": 0.92, "band_gap_with_spin_orbit_eV": 0.87, "magnetic_order": "antiferromagnetic"}, "notes_on_the_results": {"notes": ["The gap with spin–orbit coupling is HSE06's, less the 0.05 eV that the coupling takes from the gap in r²SCAN+U on this structure."]}, "run_times": {"this_property": ["HSE06 single point with band energies (40 atoms, 16 k-points, bands at 5 k-points, spin-polarised): 66 s on 32 vCPUs (AMD EPYC)."]}}